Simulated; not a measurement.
{"formula": "Sr2ScS3", "space_group": "P-3m1", "property": "optical response and colour of a metal", "method": {"name": "r²SCAN", "program": "dft", "known_error": "In our tests on 21 metals, its reflectance near 633 nm missed the measured one by 4 percentage points in the median, but by 19 to 28 in copper, TiN and AuAl₂, and in an earlier test by 38 in VN."}, "notes": ["The spectrum is that of independent particles, without local fields or spin–orbit coupling. The free electrons' damping isn't calculated, but taken as 0.1 eV. The transitions between bands are smeared by 0.1 eV, and their lifetimes, which would smooth peaks and dips, are left out.", "A reflectance is a flat surface's at normal incidence, and the colour is that of its mirror reflection in daylight. They and ε are means over polarisations. The film is free-standing and has that mean ε, and the sunlight is AM1.5G. The sphere is far smaller than the wavelength, and a value for a range is a mean over photon energy. The dip is the lowest clear local minimum from 390 to 750 nm, and its place is only rough.", "The lowest plasmon is taken as the first energy at which ε₁ rises through zero with an ε₂ under 2, or under 5 if that zero is sharp. The strongest peak of energy loss can lie far higher."], "values": {"unscreened_plasma_energy_of_free_electrons_eV": 2.83, "least_unscreened_plasma_energy_over_polarisations_eV": 1.27, "polarisation_of_plasmon_and_onset": "across c", "lowest_plasmon_eV": 1.65, "interband_onset_eV": 0.83, "width_of_clear_window_above_plasmon_eV": 0.0, "reflectance_percent": {"450 nm": 12, "550 nm": 5, "633 nm": 12, "650 nm": 15}, "permittivity_at_633_nm": {"ε1": 0.72, "ε2": 1.1}, "dip_in_reflectance": {"wavelength_nm": 580, "reflectance_percent": 3}, "interband_ε2": {"0.5 eV": 0.05, "0.75 eV": 0.43, "1 eV": 11, "1.25 eV": 9.3, "1.5 eV": 3.6, "2 eV": 0.8, "3 eV": 0.54, "5 eV": 5.4}, "colour_CIELAB": {"L*": 30, "a*": 14, "b*": -19, "C*": 23}, "sunlight_absorbed_by_an_opaque_piece_percent": 69, "daylight_through_a_10_nm_film_percent": 94, "width_of_hyperbolic_range_eV": 0.54, "absorption_of_a_small_sphere_in_water_um2_per_um3": {"400 to 700 nm": 5.9, "700 to 1350 nm": 23}, "mean_interband_ε2_from_800_to_2500_nm": 5.5}, "structure": {"cell": {"a": 4.017, "c": 10.116}, "sites": [["Sr", "2d", "1/3", "2/3", 0.3219], ["Sc", "1a", 0, 0, 0], ["S", "1b", 0, 0, 0.5], ["S", "2d", "1/3", "2/3", 0.8613]], "relaxed_in": "r²SCAN", "starting_structure": "a calculated one from the Open Quantum Materials Database"}, "ground_state": {"method": "r²SCAN", "program": "dft", "energy_above_hull_meV_per_atom": 89, "magnetic_order": "none"}, "notes_on_the_results": {"notes": ["The free electrons' plasma energy is 2.83 eV (3.3 across c and 1.3 along c). The plasmon is given for light polarised across c, where the crystal conducts best. With the transitions between bands, the lowest plasmon lies at 1.65 eV, where that polarisation's ε₁ rises through zero and ε₂, with the free electrons' part, is 1.6. By axis, the lowest plasmons are: 1.65 eV across c and 2.01 eV (a zero at 0.33 eV is too damped) along c.", "Up to 8 eV, the mean ε₂ of the transitions between bands has local peaks of 15 at 1.1 eV and 6.3 at 6.0 eV. For light polarised across c, the ε₂ of the transitions between bands first reaches 1 at 0.83 eV. It is over 1 at the plasmon, so no clear window, in which it would stay under 1, opens there.", "At 633 nm, by axis, ε is 1.3 + 0.92i across c and −0.46 + 1.3i along c. Depending on the polarisation, it reflects 4% across c and 27% along c, a contrast of 23 points.", "Between 0.5 and 5 eV, a small sphere of it in water absorbs with its most prominent peak at 1.40 eV, where its cross-section for each volume is 30 μm² per μm³ and ε is −1.8 + 2.8i for the polarisation that absorbs most. The sphere's plasmon needs ε₁ near −3.5 and a small ε₂.", "From 0.38 eV to 0.92 eV the crystal is hyperbolic: ε₁ is negative for one polarisation and positive for another, and in both larger in size than ε₂. The loss matters least at 0.60 eV, where ε is −23 + 5.2i across c and 11 + 0.74i along c. Its lower end is set by the positive ε₁, and just beyond it ε is 2.6 + 3.0i along c. Its upper end is set by the negative ε₁, and just beyond it ε is −3.7 + 3.8i across c."]}, "run_times": {"this_property": ["r²SCAN single point with independent-particle optics (6 atoms, 605 k-points, 80 bands, k·p interpolation between the k-points): 24 s on 4 vCPUs (AMD EPYC)."]}}